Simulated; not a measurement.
{"film": "amorphous HfSiO₄", "guest": "Ba", "charge": "+2", "method": "Plane-wave PAW DFT in our DFT code, at Γ, in fixed periodic cells with one added atom of the guest. Many starts were proposed by a learned potential, and r²SCAN found every structure here, with a cutoff of 330 eV, coarse grids and a held total spin. Energies are single points at those structures, with a free spin and the program's search for lower electronic states, in r²SCAN, r²SCAN+rVV10 and PBEsol at 570 eV, and in HSE06 and DD-PBE0 at 510 eV. (The cutoffs are smooth, and the program's warnings quote their upper ends, 10% higher.) Another method may prefer another site, spin or path than r²SCAN's. DD-PBE0 is PBE0 with 1/ε∞ of exact exchange, here 0.33. A full shell with a wide gap was tested for a magnetic state only in r²SCAN. There is no spin–orbit coupling, and no thermal or zero-point term. A cell's highest filled and lowest empty Kohn–Sham levels are given where they lie at the guest, shifted for its images, which can put them outside the gap.", "cells": "The film is modelled by 6 periodic cells, with no surface, which were chosen from 8 for a low energy, a wide gap and few dangling bonds. First the learned potential PET-MAD-S 1.6 quenched them from the melt at a median rate of about 70 K/ps, with springs to keep hot anions from pairing. r²SCAN, in an earlier build of our DFT code, then aged each by keeping whichever of over 100 local disturbances lowered it, and r²SCAN+rVV10 relaxed it to zero stress. This record uses 3 of them.", "check_against_measurements": "This film and charge haven't been checked. In the method's main check, which it missed, singly charged ions' barriers in SiO₂ and As₂Se₃ were about a quarter too low. Six looser comparisons were from 56% too low to 31% too high, and four disputed or doubtful measurements were missed by factors of 2 to 9.", "known_errors": "Cells' barriers scatter by a median 21% of their mean. A missed chain leaves a barrier too high, and a missed site too low. Searched twice as hard from another seed, 11 barriers under 2.8 eV moved by a mean of 7% (37% at worst). Higher ones are usually too high: 11 moved by a mean of 12% (39% at worst), mostly downwards. The RPA, at r²SCAN's structures, differed from 113 full shells' barriers by a mean of 4%, and VASP's r²SCAN from 14 barriers by 1%. In cells four times as large, 9 barriers at charge +1 moved by a mean of 1.4%, and 3 other saddles weren't found again. Real films have rarer and deeper traps, and other defects, than a few small cells do.", "film_alone": {"atoms_in_a_cell": {"Hf": 18, "O": 72, "Si": 18}, "density_g_per_cm3": 5.52, "r²SCAN_permittivity_at_Γ_as_a_median_of_three_cells": {"static": 8.7, "optical": 3.03}, "gap_at_Γ_eV": {"r²SCAN": 4.81, "r²SCAN+rVV10": 4.77, "PBEsol": 4.25, "HSE06": 5.96, "DD-PBE0": 7.52}}, "definitions": "A cell's barrier is the highest top on the lowest chain of hops found that takes the guest from its lowest site to a site at least 10 Å away, and counts from the lowest site. The search, in r²SCAN, pulled the guest from the low sites in many directions, ran elastic bands between some of them, converged the saddles that mattered, and relaxed to both sides of each. The other methods were run only at the first site and r²SCAN's one or two highest tops, so they can miss their own highest. It's that atom's own barrier, with no field and no other defect. The charge is the whole cell's, and the barrier has no correction for its images. The film's strain energy is that of its atoms as they stand, with the guest taken away, over the untouched film. Its lasting change compares the last site with the first, each emptied and relaxed. Two of the film's atoms count as bonded up to 0.33 Å over their covalent radii's sum, unless both are Si, Ge, B or P and they share two or more N, O or C neighbours. A bond is listed as broken or made only if their distance also changes by over 0.5 Å, and a metal's contacts with metals, Si or Ge aren't listed.", "this_charge's_mean_energy_over_the_stablest_at_mid-gap_eV": {"r²SCAN": 0.0, "HSE06": 0.0}, "methods_spread_percent_of_r²SCAN's": 12, "methods_agree_on_the_cells'_order": true, "by_cell": {"cell 1": {"search": "17 paths that a learned potential proposed, 237 pulls and 1 bands met 62 sites and 41 converged saddles, in 9,741 force calls, of which the last 4,637 gained little or nothing.", "r²SCAN": {"lowest_site": {"film's_bonds_changed": "none", "neighbours_Å": "O 2.70, O 2.74, O 2.82, O 2.87, O 2.92, O 3.00, O 3.01, O 3.20", "guest's_Bader_charge_e": 1.75, "cell's_moment_μB": 0, "film's_strain_energy_eV": 0.96, "atoms_within_3.6_Å_of_the_guest_xyz": "O -0.25 -0.68 -2.60; O 0.03 1.84 2.04; O 2.41 0.07 1.46; O 1.60 -1.86 -1.50; O -2.05 -1.15 1.73; O 0.47 -0.95 2.80; O 2.58 1.38 -0.71; O -1.51 2.82 0.10; Si -1.34 2.67 1.70; O 1.84 -2.77 0.99; O -2.09 1.14 -2.56; Si 1.98 -0.41 2.97"}, "highest_top": {"distance_from_the_lowest_site_Å": 6.5, "film's_bonds_changed_since_then": {"made": {"Hf–O": 1, "Si–O": 1}}, "neighbours_Å": "O 2.39, O 2.53, O 2.66, O 2.76, O 2.79, O 3.27", "guest's_Bader_charge_e": 1.66, "cell's_moment_μB": 0, "film's_strain_energy_eV": 2.94, "atoms_within_3.6_Å_of_the_guest_xyz": "O -0.10 -2.32 -0.53; O 0.06 2.44 -0.66; O -1.73 1.74 1.03; O 2.23 -1.56 0.50; O 0.71 -0.92 2.54; Si -0.46 2.72 0.86; O 0.54 2.24 2.05; Si 1.38 -2.84 -0.09; O -0.17 0.39 -3.25; Si 2.23 -1.44 2.17; Si -1.55 -3.04 -0.96; O -1.79 -1.96 -2.36; O -2.45 1.39 -2.19; Hf -0.67 2.28 -2.66"}, "hops": [{"top_eV": 3.48, "neighbours_at_the_top_Å": "O 2.57, O 2.58, O 2.66, O 2.70, O 2.81, O 2.88, O 2.90, O 3.14, O 3.19", "next_site_eV": 2.13, "neighbours_there_Å": "O 2.52, O 2.65, O 2.69, O 2.70, O 2.78, O 2.84, O 2.93, O 3.10", "guest_moves_Å": 4.9, "film's_largest_move_Å": 0.5, "lesser_sites_passed": 1}, {"top_eV": 4.31, "neighbours_at_the_top_Å": "O 2.39, O 2.53, O 2.66, O 2.76, O 2.79, O 3.27", "next_site_eV": 0.0, "neighbours_there_Å": "O 2.70, O 2.74, O 2.82, O 2.87, O 2.92, O 3.00, O 3.01, O 3.20", "guest_moves_Å": 7.2, "film's_largest_move_Å": 0.5}], "film's_bonds_changed_at_the_end": "none", "lasting_change_in_the_film_eV": 0.0}}, "cell 2": {"search": "16 paths that a learned potential proposed, 262 pulls and 6 bands met 63 sites and 42 converged saddles, in 9,190 force calls, of which the last 4,726 gained little or nothing.", "r²SCAN": {"lowest_site": {"film's_bonds_changed": {"broken": {"Hf–O": 1}, "made": {"Hf–O": 1}}, "neighbours_Å": "O 2.58, O 2.86, O 2.87, O 2.92, O 2.94, O 3.00, O 3.08, O 3.21, O 3.30", "guest's_Bader_charge_e": 1.71, "cell's_moment_μB": 0, "film's_strain_energy_eV": 1.3, "atoms_within_3.6_Å_of_the_guest_xyz": "O -1.61 0.26 -1.99; O 2.19 1.57 -0.93; O -1.25 2.03 1.60; O 2.81 -0.74 -0.19; O -0.43 -0.05 2.90; O 1.23 -2.74 0.06; O 1.67 -0.44 -2.55; Si 2.79 0.16 -1.57; O -2.33 -2.16 -0.42; O -3.25 0.37 0.49; Hf -2.55 0.59 2.32; O -0.44 3.54 -0.36; Hf -3.34 -0.58 -1.20"}, "highest_top": {"distance_from_the_lowest_site_Å": 4.1, "film's_bonds_changed_since_then": {"broken": {"Hf–O": 2}, "made": {"Hf–O": 1}}, "neighbours_Å": "O 2.48, O 2.51, O 2.62, O 2.69, O 2.85, O 2.92, O 3.08", "guest's_Bader_charge_e": 1.64, "cell's_moment_μB": 0, "film's_strain_energy_eV": 2.86, "atoms_within_3.6_Å_of_the_guest_xyz": "O 1.39 1.70 1.17; O -1.75 -0.92 -1.54; O 1.81 -0.95 1.64; O -1.12 -2.38 0.56; O 0.59 2.51 -1.21; O -1.82 1.61 -1.61; Si -1.35 -2.44 -1.08; Si -1.59 0.31 -2.60; Si 2.08 0.54 2.20; O -0.03 0.46 -3.05; O 0.07 -2.77 -1.70; Si 1.43 2.98 0.14"}, "hops": [{"top_eV": 3.46, "neighbours_at_the_top_Å": "O 2.48, O 2.51, O 2.62, O 2.69, O 2.85, O 2.92, O 3.08", "next_site_eV": 1.61, "neighbours_there_Å": "O 2.65, O 2.67, O 2.68, O 2.69, O 2.72, O 2.78, O 2.93, O 3.01, O 3.01, O 3.03", "guest_moves_Å": 5.3, "film's_largest_move_Å": 0.4, "lesser_sites_passed": 1}, {"top_eV": 3.08, "neighbours_at_the_top_Å": "O 2.48, O 2.64, O 2.65, O 2.76, O 2.85, O 2.89, O 3.00, O 3.32", "next_site_eV": 0.05, "neighbours_there_Å": "O 2.60, O 2.65, O 2.66, O 2.74, O 2.75, O 2.76, O 2.95, O 2.96", "guest_moves_Å": 4.5, "film's_largest_move_Å": 0.3}, {"top_eV": 1.22, "neighbours_at_the_top_Å": "O 2.44, O 2.59, O 2.80, O 2.91, O 2.93, O 3.12, O 3.19, O 3.32, O 3.35", "next_site_eV": 1.05, "neighbours_there_Å": "O 2.43, O 2.58, O 2.60, O 2.83, O 2.88, O 2.94, O 3.08, O 3.25", "guest_moves_Å": 2.5, "film's_largest_move_Å": 0.7, "lesser_sites_passed": 1}], "film's_bonds_changed_at_the_end": {"broken": {"Hf–O": 1}, "made": {"Hf–O": 1}}, "lasting_change_in_the_film_eV": 0.0}}, "cell 3": {"search": "4 paths that a learned potential proposed, 422 pulls (5 of them drawing together atoms of the film that had lost a bond) and 5 bands met 58 sites and 23 converged saddles, in 11,873 force calls, of which the last 7,319 gained little or nothing.", "r²SCAN": {"lowest_site": {"film's_bonds_changed": {"broken": {"Hf–O": 1, "Si–O": 1}, "made": {"Si–O": 1}}, "neighbours_Å": "O 2.71, O 2.78, O 2.80, O 3.00, O 3.16, O 3.19, O 3.40", "guest's_Bader_charge_e": 1.72, "cell's_moment_μB": 0, "film's_strain_energy_eV": 0.89, "atoms_within_3.6_Å_of_the_guest_xyz": "O -1.79 1.37 1.51; O 2.57 1.05 0.19; O -1.21 -1.23 2.20; O 0.16 2.93 0.59; O 1.45 1.53 2.35; O 1.59 -1.06 2.55; Si -1.43 2.82 0.88; O 0.37 -0.02 -3.38; O 0.31 2.38 -2.47; O -0.33 -3.04 -1.59; O -2.71 -2.19 0.28; Si -1.86 -2.57 1.59"}, "highest_top": {"distance_from_the_lowest_site_Å": 11.3, "film's_bonds_changed_since_then": {"broken": {"Hf–O": 2, "Si–O": 1}, "made": {"Hf–O": 4, "Si–O": 1}}, "neighbours_Å": "O 2.54, O 2.76, O 2.85, O 2.85, O 2.96, O 3.02, O 3.03", "guest's_Bader_charge_e": 1.67, "cell's_moment_μB": 0, "film's_strain_energy_eV": 3.23, "atoms_within_3.6_Å_of_the_guest_xyz": "O 1.72 -0.49 1.81; O -1.82 0.86 -1.89; O 1.99 0.47 -1.98; O -1.51 2.41 0.22; O -2.93 0.22 0.34; Si -2.54 1.46 -0.61; O -0.95 -0.74 2.77; O -0.87 -1.27 -2.61; Hf 1.10 -1.02 -2.96; Hf 0.64 0.30 3.32; O 1.80 -2.36 -1.68"}, "hops": [{"top_eV": 0.98, "neighbours_at_the_top_Å": "O 2.41, O 2.43, O 2.54, O 2.85", "next_site_eV": 0.41, "neighbours_there_Å": "O 2.48, O 2.56, O 2.61, O 2.85, O 2.95, O 3.00, O 3.08, O 3.35", "guest_moves_Å": 4.8, "film's_largest_move_Å": 0.7, "lesser_sites_passed": 1}, {"top_eV": 0.96, "neighbours_at_the_top_Å": "O 2.40, O 2.57, O 2.63, O 2.69, O 2.85, O 3.03, O 3.29", "next_site_eV": 0.3, "neighbours_there_Å": "O 2.58, O 2.59, O 2.59, O 2.67, O 2.68, O 2.96, O 3.07", "guest_moves_Å": 2.9, "film's_largest_move_Å": 0.7, "lesser_sites_passed": 1}, {"top_eV": 2.6, "neighbours_at_the_top_Å": "O 2.45, O 2.50, O 2.69, O 2.70, O 2.83, O 3.13, O 3.40", "next_site_eV": 0.74, "neighbours_there_Å": "O 2.59, O 2.62, O 2.71, O 2.79, O 2.90, O 3.05, O 3.14, O 3.16, O 3.17", "guest_moves_Å": 4.5, "film's_largest_move_Å": 0.3}, {"top_eV": 1.23, "top_is": "the highest point of a pull or a band, as no saddle converged", "neighbours_at_the_top_Å": "O 2.61, O 2.63, O 2.71, O 2.78, O 2.91, O 3.08, O 3.08, O 3.14, O 3.21", "next_site_eV": 0.81, "neighbours_there_Å": "O 2.60, O 2.65, O 2.71, O 2.79, O 2.92, O 2.94, O 3.00, O 3.12, O 3.29", "guest_moves_Å": 0.0, "film's_largest_move_Å": 1.2}, {"top_eV": 2.45, "neighbours_at_the_top_Å": "O 2.58, O 2.69, O 2.74, O 2.95, O 2.96, O 3.01, O 3.23, O 3.27", "next_site_eV": 2.11, "neighbours_there_Å": "O 2.62, O 2.66, O 2.76, O 2.97, O 3.02, O 3.05, O 3.24, O 3.34", "guest_moves_Å": 0.2, "film's_largest_move_Å": 1.8}, {"neighbours_at_the_top_Å": "O 2.54, O 2.76, O 2.85, O 2.85, O 2.96, O 3.02, O 3.03", "next_site_eV": 1.41, "neighbours_there_Å": "O 2.54, O 2.60, O 2.66, O 2.74, O 2.77, O 2.91, O 3.26", "guest_moves_Å": 4.2, "film's_largest_move_Å": 0.4}], "film's_bonds_changed_at_the_end": {"broken": {"Hf–O": 2, "Si–O": 1}, "made": {"Hf–O": 4, "Si–O": 1}}, "lasting_change_in_the_film_eV": 1.55}}}, "doubts": ["Some of these results are doubtful; see the notes after them."], "notes_on_the_results": {"doubts": ["In cell 3 the guest leaves the film damaged, so a lower way probably exists, which may be a collective one.", "In cell 3 a clearly lower chain also goes 10 Å, but was followed only as far as a shallow site, so the barrier may be too high."]}, "run_times": ["further relaxations at one charge, in r²SCAN at the searches' cutoff, in our DFT code, 3 runs (109 atoms): 62 to 73 s each on one H100.", "a stretch of the search for hops, in r²SCAN at the searches' cutoff, in our DFT code, 6 runs (109 atoms): 352 to 1,044 s each on one H100.", "searches for saddles and their ends with a learned potential, and not DFT, 6 runs (109 atoms): 142 to 603 s each on one shared H100.", "saddles from proposed paths, in r²SCAN at the searches' cutoff, in our DFT code, 3 runs (109 atoms): 47 to 292 s each on one H100.", "single points in r²SCAN, with the search for lower states, in our DFT code, 8 runs (108 to 109 atoms): 163 to 712 s each on 8 vCPUs (AMD EPYC 9755).", "single points in r²SCAN, then r²SCAN+rVV10, then PBEsol, with the search for lower states, in our DFT code, 6 runs (109 atoms): 137 to 219 s each on 8 vCPUs (AMD EPYC 9755).", "single points in HSE06, then DD-PBE0, with the search for lower states, in our DFT code, 6 runs (109 atoms): 17 to 25 s each on one H100.", "relaxations of the film with the guest taken out, in r²SCAN at the searches' cutoff, in our DFT code, 3 runs (108 atoms): 187 to 289 s each on 4 vCPUs (AMD EPYC 9755)."]}